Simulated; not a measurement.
{"formula": "Ba2AlMoO6", "space_group": "I4/mmm", "property": "electric field gradients and quadrupole couplings", "method": {"name": "r²SCAN+U (U = 2.7 eV on Mo)", "program": "dft", "known_error": "In our tests on 74 crystals, none a known magnet or with a U, 83 quadrupole couplings lay typically 10% from the measured ones, but small ones can be far off, and in four salts with nearly degenerate d orbitals Fe's Mössbauer splittings were mostly 1.6 to 3 times too large."}, "notes": ["The gradients are for atoms at rest. Vzz is the tensor's principal value of largest size. A coupling is the size of eQVzz/h, for the isotope's tabulated quadrupole moment Q (Stone, IAEA, INDC(NDS)-0833, 2021). A site's number counts its element's sites in the structure's order.", "The gradients are those of the magnetic state, whose order, uneven filling of the orbitals or slight distortion can give a site a gradient or an asymmetry that the structure's symmetry forbids. Where it makes a site's atoms differ, the largest is given. An NQR line leaves out the hyperfine field of that order, which would split it.", "The remaining notes are on the crystal's structure and ground state.", "The gap in r²SCAN+U may be too narrow, but a U on Mo or W can also open a gap in a crystal that is really a metal.", "r²SCAN+U can choose the wrong magnetic order, or give one to a crystal that really has none.", "A U can give moments to a compound with one d electron that really has none, as it does the metal SrVO₃, and VO₂, whose ions really pair."], "caution": "The crystal's structure or ground state is in some doubt; see the notes after the results.", "values": {"sites": {"Ba": {"Vzz_1e21_V_per_m2": -4.15, "asymmetry": 0.0, "isotope": "137Ba", "quadrupole_coupling_size_MHz": 23.7, "highest_NQR_line_MHz": 11.8}, "Al": {"Vzz_1e21_V_per_m2": 1.32, "asymmetry": 0.0, "Vzz_axis": "along c (towards a neighbouring O)", "isotope": "27Al", "quadrupole_coupling_size_MHz": 4.66, "highest_NQR_line_MHz": 1.4}, "Mo": {"Vzz_1e21_V_per_m2": 4.46, "asymmetry": 0.0, "isotope": "95Mo", "quadrupole_coupling_size_MHz": 2.37, "highest_NQR_line_MHz": 0.712}, "O1": {"Vzz_1e21_V_per_m2": 2.76, "asymmetry": 0.0, "isotope": "17O", "quadrupole_coupling_size_MHz": 1.71, "highest_NQR_line_MHz": 0.512}, "O2": {"Vzz_1e21_V_per_m2": 6.38, "asymmetry": 0.6, "isotope": "17O", "quadrupole_coupling_size_MHz": 3.95, "highest_NQR_line_MHz": 1.11}}}, "structure": {"cell": {"a": 5.653, "c": 7.846}, "sites": [["Ba", "4d", 0, 0.5, 0.25], ["Al", "2a", 0, 0, 0], ["Mo", "2b", 0, 0, 0.5], ["O", "4e", 0, 0, 0.2555], ["O", "8h", 0.2443, 0.2443, 0]], "relaxed_in": "r²SCAN+U (U = 2.7 eV on Mo)", "starting_structure": "a calculated one from the Alexandria database"}, "ground_state": {"method": "r²SCAN+U", "program": "dft", "energy_above_hull_meV_per_atom": 59, "magnetic_order": "antiferromagnetic"}, "notes_on_the_results": {"notes": ["By Löwdin's projections, Al's p orbital along the axis of Vzz holds 0.43 electrons, and the two across it 0.45 each on average. These counts move charge from anions to cations, so they compare only between sites with like neighbours, and to about 0.03 electron. In our tests an imbalance of under 0.2 electron followed the gradient poorly.", "The remaining notes are on the crystal's structure and ground state.", "The electrons with a U may settle in several states, and this is the lowest that a search found in this cell."]}, "run_times": {"this_property": ["r²SCAN+U single point with electric field gradients (20 atoms, 192 k-points, spin-polarised): 31 s on 16 vCPUs (AMD EPYC).", "r²SCAN+U single point (20 atoms, 192 k-points, spin-polarised): 31 s on 16 vCPUs (AMD EPYC).", "Together these used 17 vCPU-minutes."]}}